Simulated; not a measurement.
{"formula": "Cs2PtNpO6", "space_group": "I4/mmm", "property": "electric field gradients and quadrupole couplings", "method": {"name": "r²SCAN", "program": "dft", "known_error": "In our tests on 74 crystals, none a known magnet or with a U, 83 quadrupole couplings lay typically 10% from the measured ones, but small ones can be far off, and in four salts with nearly degenerate d orbitals Fe's Mössbauer splittings were mostly 1.6 to 3 times too large."}, "notes": ["The gradients are for atoms at rest. Vzz is the tensor's principal value of largest size. A coupling is the size of eQVzz/h, for the isotope's tabulated quadrupole moment Q (Stone, IAEA, INDC(NDS)-0833, 2021). A site's number counts its element's sites in the structure's order.", "Spin–orbit coupling is left out, which can move the gradients at and beside Pt and Np. In our tests it moved some heavy elements' by next to nothing, and Bi's in Bi₂Se₃ by over half.", "The remaining notes are on the crystal's structure and ground state.", "A partly filled 5f shell has several states in r²SCAN, and a calculation can end in one that is up to 0.1 eV per atom above the lowest, with another gap and another ranking of the magnetic orders.", "The ground state's moments on neptunium are the spins alone, without the orbital moments that spin–orbit coupling brings. The real moments on neptunium, and their order, may be quite different, or they may vanish.", "r²SCAN puts the filled 5f levels of neptunium too high and the empty ones too low, so the real gap may be much wider than r²SCAN's, as it was by 1.5 to 2 eV in our tests of three dioxides.", "The ground state's two gaps alone don't show whether spin–orbit coupling has inverted the bands.", "The magnetic orders were compared without spin–orbit coupling, which is strong on Pt, and can change which is lowest.", "r²SCAN can choose the wrong magnetic order, or give one to a crystal that really has none."], "caution": "Some of these results are doubtful; see the notes after them.", "structure": {"cell": {"a": 5.83, "c": 11.048}, "sites": [["Cs", "4d", 0, 0.5, 0.25], ["Pt", "2a", 0, 0, 0], ["Np", "2b", 0, 0, 0.5], ["O", "4e", 0, 0, 0.3329], ["O", "8h", 0.2323, 0.2323, 0]], "relaxed_in": "r²SCAN", "starting_structure": "a calculated one from the Alexandria database"}, "values": {"sites": {"Cs": {"Vzz_1e21_V_per_m2": 1.64, "asymmetry": 0.52, "isotope": "133Cs", "quadrupole_coupling_size_MHz": 0.136, "highest_NQR_line_MHz": 0.028}, "Pt": {"Vzz_1e21_V_per_m2": null}, "Np": {"Vzz_1e21_V_per_m2": null}, "O1": {"Vzz_1e21_V_per_m2": 3.0, "asymmetry": 0.83, "Vzz_axis": "along c (towards a neighbouring Np)", "isotope": "17O", "quadrupole_coupling_size_MHz": 1.86, "highest_NQR_line_MHz": 0.505}, "O2": {"Vzz_1e21_V_per_m2": 10.3, "asymmetry": 0.41, "Vzz_axis": "at right angles to c", "isotope": "17O", "quadrupole_coupling_size_MHz": 6.35, "highest_NQR_line_MHz": 1.85}}}, "ground_state": {"method": "r²SCAN", "program": "dft", "energy_above_hull_meV_per_atom": 79, "magnetic_order": "antiferromagnetic"}, "notes_on_the_results": {"notes": ["In 10²¹ V/m², Vzz comes out as +6.84 (asymmetry 0.69) at Pt. That isn't given as a value, since it's what is left of large parts that cancel, on which our codes have disagreed.", "In 10²¹ V/m², Vzz comes out as +63.9 (asymmetry 0.62) at Np. That isn't given as a value, since the f shell may be partly filled, and this calculation can't be relied on for which of its orbitals are filled.", "By Löwdin's projections, O1's p orbital along the axis of Vzz holds 1.45 electrons, and the two across it 1.57 each on average; O2's p orbital along the axis of Vzz holds 1.45 electrons, and the two across it 1.68 each on average. These counts move charge from anions to cations, so they compare only between sites with like neighbours, and to about 0.03 electron. In our tests such counts followed large changes of a gradient, but not always those of about 10%.", "The gradients are those of the magnetic state, whose order, uneven filling of the orbitals or slight distortion can give a site a gradient or an asymmetry that the structure's symmetry forbids. Where it makes a site's atoms differ, the largest is given. Vzz runs from −3.8 to +10.3 at O2. An NQR line leaves out the hyperfine field of that order, which would split it.", "Where the asymmetry is near 1, Vzz's sign and axis say little.", "The remaining notes are on the crystal's structure and ground state.", "A distortion to a lower symmetry strains the crystal by up to 1.1% and shifts atoms by up to 0.09 Å, which is averaged out in the structure that is given."]}, "run_times": {"this_property": ["r²SCAN single point with electric field gradients (20 atoms, 128 k-points, spin-polarised): 38 s on 16 vCPUs (Intel Xeon).", "r²SCAN single point (20 atoms, 128 k-points, spin-polarised): 15 s on 16 vCPUs (AMD EPYC).", "Together these used 14 vCPU-minutes."]}}